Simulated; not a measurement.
{"formula": "CsTi5Te8", "space_group": "C2/m", "property": "magnetic ground state among collinear orders", "method": {"name": "r²SCAN+rVV10", "program": "dft", "known_error": "On metals with no moment on V to Ni or in an f shell in our tests, it told rightly whether a magnet has a net moment or is an antiferromagnet in 4 of 7, gave moments to 7 of 18 that have no magnetic order, and made weak magnets' moments several times too large. Its competing phases and elements may have used one too. Put on one zero, their energies agreed within 0.13 meV per atom in nine of ten, but about one magnetic run in fifty ended in another state."}, "notes": ["The moments are spins alone, and a site's is that within a sphere whose radius is about 0.4 of its atom's shortest bond.", "A label such as Ti1 counts that element's sites, in the structure's order.", "The values with spin–orbit coupling rest on a further run, with no atom moved and the spins started along c. All the others leave it out.", "The polarisation is averaged over about 0.1 eV.", "r²SCAN+rVV10 can give a metal moments that are too large, or that the real one lacks, and can choose the wrong order."], "caution": "Some of these results are doubtful; see the notes after them.", "structure": {"cell": {"a": 19.209, "b": 3.93, "c": 13.466, "beta": 130.71}, "sites": [["Cs", "2a", 0, 0, 0], ["Ti", "2c", 0, 0, 0.5], ["Ti", "4i", 0.1552, 0, 0.4662], ["Ti", "4i", 0.3238, 0, 0.1523], ["Te", "4i", 0.038, 0, 0.7385], ["Te", "4i", 0.3051, 0, 0.9314], ["Te", "4i", 0.3402, 0, 0.6755], ["Te", "4i", 0.3625, 0, 0.3977]], "relaxed_in": "r²SCAN+rVV10", "starting_structure": "a calculated one from the Open Quantum Materials Database"}, "values": {"magnetic_order": "ferrimagnetic", "kind_of_order_is_decided_in_this_method": true, "net_moment_μB_per_formula_unit": 3.02, "magnetisation_T": 0.091, "site_moments_μB": {"Ti1": -0.34, "Ti2": 0.78, "Ti3": 0.79, "Te1": -0.05, "Te2": -0.06, "Te3": -0.06, "Te4": -0.04}, "spin_polarisation_at_fermi_level_percent": 87, "with_spin_orbit": {"sizes_of_spin_moments_μB": {"Ti": {"from": 0.34, "to": 0.8}}, "net_spin_moment_μB_per_formula_unit": 3.09}, "without_it_on_the_same_k_points": {"sizes_of_spin_moments_μB": {"Ti": {"from": 0.34, "to": 0.79}}, "net_spin_moment_μB_per_formula_unit": 3.02}, "list_of_orders": [{"order": "the ground state's order (spins opposed in all of the Ti1–Ti2 pairs at 3.30 Å, none of the Ti3–Ti3 pairs at 3.68 Å, none of the Ti2–Ti2 pairs at 3.69 Å, all of the Ti1–Ti3 pairs at 4.07 Å, none of the Ti2–Ti3 pairs at 5.21 Å and none at 5.26 Å)", "energy_meV_per_magnetic_atom": 0}, {"order": "spins opposed in all of the Ti1–Ti2 pairs at 3.30 Å, none of the Ti3–Ti3 pairs at 3.68 Å, none of the Ti2–Ti2 pairs at 3.69 Å, none of the Ti1–Ti3 pairs at 4.07 Å, all of the Ti2–Ti3 pairs at 5.21 Å and all at 5.26 Å", "energy_meV_per_magnetic_atom": 8.4}, {"order": "spins opposed in none of the Ti1–Ti2 pairs at 3.30 Å, none of the Ti3–Ti3 pairs at 3.68 Å, none of the Ti2–Ti2 pairs at 3.69 Å, all of the Ti1–Ti3 pairs at 4.07 Å, all of the Ti2–Ti3 pairs at 5.21 Å and all at 5.26 Å", "energy_meV_per_magnetic_atom": 12.2}]}, "ground_state": {"method": "r²SCAN+rVV10", "program": "dft", "energy_above_hull_meV_per_atom": 5}, "notes_on_the_results": {"notes": ["By their coarse meshes of k-points, the list's energies can be several meV off.", "The crystal lies 5 meV per atom above another structure of this formula, one built by analogy with a form of CsTi₅Se₈, in space group C2/m too but with its atoms arranged differently.", "This is the lowest state found from 33 collinear starts. The list's distances and energies, per magnetic atom, are from rougher runs with fewer k-points, on the structure relaxed from parallel spins. Some spins of a parallel start turned over by themselves, so there is no relaxed parallel state to compare with. The list leaves out further states, from +13.9 up. The atoms that count as magnetic here are 4/5 of the Ti.", "It isn't a half-metal: the minority spin has a gap of 0.08 eV, but the Fermi level lies 0.05 eV below it."]}}